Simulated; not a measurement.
{"formula": "La2Cu4ZnGe3", "space_group": "P-4m2", "property": "orbital make-up of the electronic states", "method": {"name": "r²SCAN, with Löwdin's projections of the states", "program": "our DFT code", "known_error": "In our tests on 61 crystals, our DFT code and VASP agreed within 0.05 eV on a centre and 1 point on a share nine times in ten, but another choice of orbitals often changes a share by 10 to 60% of itself, and typically moves a centre by 0.1 eV, or by 0.3 for an early metal's d and 0.7 for a metal's p."}, "notes": ["Our DFT code projects the states on free atoms' orbitals, made orthogonal by Löwdin's method, and our own script averages over energy, so counts and shares are approximate.", "A shell's centre is the mean energy of the middle 80% of its filled states, over all its element's atoms, and its marks are the means around their 10% and 90% points. Its count includes its share of the bonds, so a formally empty shell has one too.", "In our tests against measurement (in arXiv:1505.05245 and arXiv:2007.11150), r²SCAN put the d states of Zn and Cd 1.6 to 3.2 eV too high.", "Energies are from the Fermi level, and states are counted down to −12 eV, or −17 for La 5d, Zn 3d, Ge 4s and Ge 4p. A shell may have gaps between its marks, so its centre is a mean and needn't be a level. Weight in a distant band can pull a mark far out, and the centre too.", "Densities of states are of both spins, and are converged to about 5%, except beside narrow peaks and in dips. Those at the Fermi level are averaged over about 0.1 eV, so beside a steep edge they take in its tail.", "The rest of the states lies in shells that aren't named, such as most elements' outer s, or in no orbital, as between the atoms. Most metals' empty p shells aren't projected on, so their neighbours' counts and shares take in part of that weight.", "The d shell of La is wide enough to take in part of the neighbours' states, so its weight in the filled states and at the Fermi level can be too high.", "The f shell of La is empty in the free atom, so its count is mixed in from other states, and its weight in the filled states and at the Fermi level depends much on the projection."], "structure": {"cell": {"a": 4.229, "c": 10.054}, "sites": [["La", "2g", 0, 0.5, 0.2435], ["Cu", "1a", 0, 0, 0], ["Cu", "1b", 0.5, 0.5, 0], ["Cu", "2g", 0, 0.5, 0.6279], ["Zn", "1c", 0.5, 0.5, 0.5], ["Ge", "1d", 0, 0, 0.5], ["Ge", "2g", 0, 0.5, 0.8697]], "relaxed_in": "r²SCAN", "starting_structure": "a calculated one from the Alexandria database"}, "values": {"filled_shells": {"La 5d": {"electrons_per_atom": 2.4, "centre_eV": -2.48, "lower_mark_eV": -7.6, "upper_mark_eV": -0.3}, "La 4f": {"electrons_per_atom": 0.2, "centre_eV": -1.86, "lower_mark_eV": -5.1, "upper_mark_eV": -0.2}, "Cu 3d": {"electrons_per_atom": 9.7, "centre_eV": -3.33, "lower_mark_eV": -4.2, "upper_mark_eV": -2.4}, "Zn 3d": {"electrons_per_atom": 10.0, "centre_eV": -7.4, "lower_mark_eV": -7.5, "upper_mark_eV": -7.1}, "Ge 4s": {"electrons_per_atom": 1.5, "centre_eV": -8.74, "lower_mark_eV": -9.9, "upper_mark_eV": -3.5}, "Ge 4p": {"electrons_per_atom": 3.3, "centre_eV": -2.84, "lower_mark_eV": -5.5, "upper_mark_eV": -0.7}}, "states_at_the_fermi_level_per_eV_per_atom": 0.39, "mean_states_per_eV_per_atom_in_ranges_from_the_fermi_level": {"−1.5 to 0 eV": 0.53, "−0.3 to 0 eV": 0.48, "0 to 0.3 eV": 0.37, "0 to 1.5 eV": 0.28}, "shares_at_the_fermi_level_percent": {"La 5d": 35, "Ge 4p": 28, "Cu 3d": 13, "La 4f": 4, "Ge 4s": 2, "the rest": 18}, "states_at_the_fermi_level_per_eV_per_atom_of_its_element": {"La 5d": 0.7, "La 4f": 0.087, "Cu 3d": 0.13, "Zn 3d": 0.009, "Ge 4s": 0.02, "Ge 4p": 0.37}}, "ground_state": {"method": "r²SCAN", "program": "our DFT code", "energy_above_hull_meV_per_atom": 16, "magnetic_order": "none"}, "notes_on_the_results": {"notes": ["Within 1.5 eV of the Fermi level the density of states, per eV and atom and averaged over about 0.1 eV, is highest (0.72) at −1.05 eV. Within 1.5 eV of the Fermi level it is lowest (0.14) at +1.40 eV."]}, "run_times": {"this_property": ["Our DFT code, r²SCAN single point with density of states (10 atoms, 324 k-points, 1,792-point k-mesh for the density of states): 41 s on 16 vCPUs (AMD EPYC)."]}}